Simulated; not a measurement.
{"formula": "LiMn3Ti2O10", "space_group": "P1", "property": "effective masses", "method": {"name": "r²SCAN+U without spin–orbit coupling or phonons, as the bare bands' conductivity masses, averaged over each edge's carriers at 300 K", "program": "The DFT code and BoltzTraP2 26.3.1"}, "notes": ["A carrier's mass is the harmonic mean over directions.", "The distance to the next band is the least at one k-point, among the states within 0.1 eV of the edge.", "The moments are held in their order, which a real crystal may have lost at 300 K. Another order, even of nearly the same energy, can halve or double a heavy mass.", "Values are capped at 50 mₑ. A heavier mass is only rough, and the interpolation's noise can make it far too light.", "These masses can depend strongly on the U, and with the same U two codes differed by a quarter in one of our tests. Real carriers in such a crystal may hop as small polarons, which are left out.", "The remaining notes are on the crystal's structure and ground state.", "In our tests on oxides, the gap in r²SCAN with a U missed measured ones by 0.5 eV on average, and was about as often too wide as too narrow.", "r²SCAN+U can choose the wrong magnetic order, or give one to a crystal that really has none."], "caution": "Some of these results are doubtful; see the notes after them.", "values": {"electron_mass_mₑ": 12, "electron_masses_by_direction_mₑ": {"along [1−10]": 4.6, "along [111]": 40, "at 2° from [11−1]": "over 50"}, "electron_density_of_states_mass_mₑ": 13, "effective_density_of_conduction_states_at_300_K_per_cm3": 1.2e+21, "distance_to_the_next_conduction_band_of_its_spin_eV": 0.02, "hole_mass_mₑ": 4.7, "hole_masses_by_direction_mₑ": {"at 23° from the normal to the bc plane": 2.1, "at 16° from b": 6.0, "normal to the ab plane": "over 50"}, "hole_density_of_states_mass_mₑ": 6.9, "effective_density_of_valence_states_at_300_K_per_cm3": 4.5e+20, "distance_to_the_next_valence_band_of_its_spin_eV": 0.21}, "structure": {"cell": {"a": 4.947, "b": 5.011, "c": 7.866, "alpha": 73.42, "beta": 72.73, "gamma": 83.13}, "sites": [["Li", "1a", 0, 0, 0], ["Mn", "1a", 0.1807, 0.392, 0.5365], ["Mn", "1a", 0.4877, 0.8899, 0.4323], ["Mn", "1a", 0.7959, 0.384, 0.3355], ["Ti", "1a", 0.3795, 0.4188, 0.1114], ["Ti", "1a", 0.5932, 0.3743, 0.7583], ["O", "1a", 0.0279, 0.6013, 0.1293], ["O", "1a", 0.1264, 0.182, 0.3794], ["O", "1a", 0.2982, 0.6234, 0.6455], ["O", "1a", 0.3559, 0.1744, 0.9759], ["O", "1a", 0.4564, 0.6097, 0.3092], ["O", "1a", 0.5213, 0.1653, 0.5577], ["O", "1a", 0.6036, 0.6123, 0.8954], ["O", "1a", 0.6887, 0.1557, 0.2148], ["O", "1a", 0.849, 0.5925, 0.4911], ["O", "1a", 0.9465, 0.1945, 0.7496]], "relaxed_in": "r²SCAN+U (U = 1.7 eV on Mn and 1.4 eV on Ti)", "starting_structure": "a calculated one from the Alexandria database"}, "ground_state": {"method": "r²SCAN+U", "program": "dft", "energy_above_hull_meV_per_atom": 78, "magnetic_order": "antiferromagnetic", "kind_of_order_is_decided_in_this_method": false}, "notes_on_the_results": {"notes": ["Electrons: 4.60 mₑ along [1−10], 39.7 along [111] and 96 at 2° from [11−1], with a harmonic mean of 11.9. Their density-of-states mass, with all bands and valleys, is 13.4 mₑ. At the edge's own wavevector, the next band of its spin lies 0.06 eV higher. Among the states within 0.1 eV of the edge, that vertical distance falls to about 0.02 eV.", "Holes: 2.15 mₑ at 23° from the normal to the bc plane, 6.05 at 16° from b and 260 normal to the ab plane, with a harmonic mean of 4.73. Their density-of-states mass, with all bands and valleys, is 6.85 mₑ. At the edge's own wavevector, the next band of its spin lies 0.36 eV lower. Among the states within 0.1 eV of the edge, that vertical distance falls to about 0.21 eV.", "The magnetic cell is twice as large as the crystal's primitive cell. That folds the bands, so the next band can be the same one, brought from another wavevector.", "The remaining notes are on the crystal's structure and ground state.", "The magnetic order is undecided, since the lowest states are too close to rank with confidence.", "The gap depends on the order: in r²SCAN+U and on the same k-points, another state, with a net moment of 10.0 μB per formula unit, has a gap that is 0.25 eV narrower."], "on_the_method": {"known_error": "We have no test on magnets or on bands as narrow as its electrons' and holes', whose masses depend strongly on the functional and the U, and whose real carriers often hop as small polarons."}}, "run_times": {"this_property": ["r²SCAN+U single point with band energies, 5 runs (32 atoms, 120 k-points, spin-polarised): from 87 s (bands at 82 k-points) to 8.1 min (bands at 320 k-points) on 16 vCPUs, summing to 20 min.", "BoltzTraP2, band interpolation and Boltzmann transport (32 atoms, 16 bands, 607 irreducible k-points): 9 s on 4 vCPUs (AMD EPYC).", "Together these used 5.5 vCPU-hours."]}}